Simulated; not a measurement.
{"film": "amorphous In–Ga–Zn oxide (In:Ga:Zn = 4:1:1)", "defect": "an oxygen vacancy", "method": "Plane-wave PAW DFT in VASP 6.6.1, with the potentials In_d, Ga_d_GW, Zn, O and H, at 450 eV, in a periodic amorphous cell of about 72 metal atoms, made self-consistent at the one k-point (¼, ¼, ¼). Each run begins with a rough one in PBEsol, which in a charged cell gives a BRMIX warning, as it starts from neutral atoms. Every run is a single point at a structure that r²SCAN relaxed in our DFT code, in a cell that a learned potential had quenched. A defect's structure is a minimum from a search about one site. It needn't be the lowest there, nor its charge the stable one. The cell has one defect for about 100 O, and a uniform background cancels any charge. Its O are matched to the perfect film's by the least movement, which also names any vacant site, and a distance from the defect is from the nearest of that site and its H. r²SCAN and LAK are meta-GGAs, and HSE06 is a screened hybrid. A shift is a core electron's binding energy, as XPS sees it, less its element's mean in the perfect cell. An initial-state shift has no hole, and is that of the depth of r²SCAN's 1s level, for the metals too. A shift with the hole comes from the cost in total energy of taking an electron from one atom's O 1s, In 3d, Ga 2p or Zn 2p shell and out of the cell, while the valence electrons relax, without spin, and the atoms and the other core electrons are held. That cost less the 1s level's depth is set against its mean over eight O, or two atoms of that metal, drawn at random from the perfect cell, and the difference is added to the initial-state shift. A defect's cell is aligned with the perfect one on the levels of the half of the atoms that lie furthest from the defect. The atoms described are any hydroxyl's O, the nearest metal to any H on metal and, where electrons are trapped, the nearby metal or pair of metals whose spheres gain most s electrons in r²SCAN. Beside an H, those must also match the metals that hold the electrons in our DFT code. If that leaves no O or no metal, the most changed one is added, which is that within 4 Å whose 1s level the defect moves most, up or down. In, Ga and Zn count as bonded to O within 2.65, 2.35 and 2.5 Å, and to H within 2.45, 2.2 and 2.25, and H to O within 1.3.", "film's_making": "The film is modelled by 7 cubic, periodic and stoichiometric cells of 174 atoms, with no surface and no hydrogen of their own. A learned potential cooled each from a melt, at 10 K/ps from 1,900 to 700 K, at no pressure. 1 more of this film's cells was dropped for beginning to crystallise. r²SCAN relaxed the cells to zero pressure, though a cube keeps a shear stress of about 1 GPa, and aged them: it put a vacancy (neutral, and +2) or a proton at each O, or a hydride beside each metal atom, relaxed, undid that and relaxed again, and kept any form that was over 0.04 eV lower with no O–O or metal–metal bond. A wider search can still find lower ones. A sputtered or ALD film isn't made so, and its structure may differ.", "known_errors": "An initial-state shift can have the wrong sign beside a defect: in our first 450 or so defects, r²SCAN's hole added 0.4 to 1.0 eV at a hydroxyl, and took 0.3 to 1.0 eV from a metal with trapped electrons, 0.2 ± 0.1 from a hydride's metal and 0.1 ± 0.2 from an O beside a vacancy. Beside a charged defect that was alone, with no free carriers, the shifts would be roughly 0.2 eV higher for each positive charge and lower for each negative one, which can be 100% of them, and that isn't added. The few drawn atoms leave the zero of the shifts with a hole unsure by about 0.04 eV, or 8% of a shift of 0.5 eV. In five defects' cells, a cutoff of 600 eV or four k-points moved r²SCAN's shifts by at most 0.01 eV, or 2% of their mean size. Between gases, such shifts were within about 5% of those of PySCF with all electrons, though each metal had only two or three gases. No larger cell was tried, and no second code has repeated a film.", "lab_check": "Against hydroxyls' measured O 1s shifts in eight crystalline hydroxides and oxyhydroxides, r²SCAN's were 14% (0.16 eV) off on average, mostly too small, which passes our bar of 25%. LAK's and HSE06's were 12% off. In amorphous InGaZnO₄, ZnGa₂O₄ and ZnAl₂O₄, seven separations of O 1s from a metal's line, less the same in that metal's own oxide, were 92% (0.23 eV) off in r²SCAN, which misses that bar, though the sources themselves scatter by 0.1 to 0.3 eV. The shifts of metal–metal bonds in GaSe and InSe had the right sign and were 33% too small, but are too few for a test. No shift at a vacancy or a hydride was checked.", "series": "XPS shifts: oxygen vacancies in amorphous In–Ga–Zn oxide (In:Ga:Zn = 4:1:1)", "cell": {"name": "cell 7, site 106", "atoms_with_no_defect": "In48 Ga12 Zn12 O102", "side_Å": 13.24, "film's_density_g/cm³": 6.37}, "charge": "+2", "metals_about_the_vacant_site_in_the_perfect_film": "In3", "atoms_within_4_Å_of_the_defect_or_described_below,_by_their_numbers_in_this_cell,_xyz_in_Å": "the vacant site: 0.00 0.00 0.00; O 113: -1.34 -1.22 1.38; In 19: 1.21 1.34 1.46; In 16: -1.92 0.79 1.14; O 98: 0.65 -0.03 -2.67; In 18: -0.18 -1.84 -2.16; O 156: 1.40 2.48 -0.28; O 115: -0.64 2.21 2.03; O 122: 0.71 -0.29 3.06; O 72: -3.14 -0.10 -0.32; O 93: 3.07 0.34 1.34; O 133: -2.18 2.60 0.04; O 135: -1.32 -3.20 -0.97; In 27: -2.86 -2.20 0.35; In 43: -0.24 -2.20 2.90; O 79: 0.99 -3.34 1.58; O 136: 1.44 -3.25 -1.58; O 96: -1.90 -0.97 -3.30; Ga 51: 0.31 3.79 -1.03", "about_this_form": ["The film doesn't go back once this defect is undone, so its changes include a lasting rearrangement."], "atoms": [{"line": "O 1s of atom 135", "is": "the most changed O within 4 Å", "neighbours_(and_how_many_O_each_metal_has)": "In at 2.14 Å (5 O), In at 2.20 Å (6 O), In at 2.26 Å (6 O), In at 2.27 Å (5 O)", "from_the_defect_Å": 3.6, "in_the_perfect_film": "In at 2.16 Å (6 O), In at 2.16 Å (6 O), In at 2.23 Å (6 O), In at 2.24 Å (6 O)", "moved_from_there_Å": 0.53, "initial-state_shift_in_r²SCAN_eV": 0.36, "of_which_the_change_from_the_perfect_film_eV": 0.61, "shift_with_the_hole_eV": {"r²SCAN": 0.2, "LAK": 0.21, "HSE06": 0.23}}, {"line": "In 3d of atom 19", "is": "the most changed metal within 4 Å", "neighbours": "O at 2.08, 2.08, 2.12, 2.13 and 2.34 Å; nearest metal In at 2.94 Å", "from_the_defect_Å": 2.32, "in_the_perfect_film": "O at 2.08, 2.09, 2.13, 2.16 and 2.22 Å; nearest metal In at 3.01 Å", "moved_from_there_Å": 0.29, "initial-state_shift_in_r²SCAN_eV": 0.61, "of_which_the_change_from_the_perfect_film_eV": 0.71, "shift_with_the_hole_eV": {"r²SCAN": 0.56, "LAK": 0.52, "HSE06": 0.63}}], "other_atoms_within_4_Å": {"columns": "the atom (and its neighbours), its distance from the defect in Å, its initial-state shift in r²SCAN, and the change in that from the perfect film, in eV", "rows": ["O 113 (In3, was In3Zn) 2.28 -0.13 0.34", "In 16 (5 O, was 6 O) 2.37 0.01 0.57", "O 98 (In3) 2.75 -0.17 0.39", "In 18 (5 O, was 6 O) 2.84 0.33 0.51", "O 156 (In2Ga) 2.86 0.65 0.30", "O 115 (In2GaZn) 3.07 0.41 0.49", "O 122 (In4, was In3) 3.15 -0.17 0.40", "O 72 (In4) 3.16 -0.21 0.17", "O 93 (In3Ga) 3.37 0.37 0.12", "O 133 (In2Ga) 3.40 -0.20 0.23", "In 27 (6 O) 3.62 -0.25 0.27", "In 43 (6 O) 3.65 -0.05 0.28", "O 79 (In3) 3.83 -0.07 0.33", "O 136 (In4) 3.89 -0.30 0.49", "O 96 (In4, was In3) 3.93 0.05 0.31", "Ga 51 (4 O) 3.94 0.14 0.01"]}, "initial-state_shifts_in_r²SCAN_of_the_cell's_101_O": {"mean_change_from_the_perfect_film_of_the_12_within_4_Å_eV": 0.35, "greatest_eV": {"here": 1.03, "at_the_same_sites_in_the_perfect_film": 0.93}, "number_over_+0.8_eV": {"here": 1, "at_the_same_sites_in_the_perfect_film": 1}}, "rough_addition_to_the_shifts_beside_the_defect_if_it_were_alone,_with_no_background_or_free_carriers,_as_a_point_charge_in_the_film's_calculated_static_permittivity_eV": 0.36, "mean_seconds_for_one_hole_on_16_vCPUs,_with_the_last_two_starting_from_r²SCAN's_orbitals": {"the start in PBEsol": 291, "r²SCAN": 490, "LAK": 678, "HSE06": 2930}, "run_times": ["r²SCAN ground state, with core levels and field gradients, in VASP, 2 runs (173 to 174 atoms): 529 to 635 s each on 16 vCPUs (Intel Xeon).", "single points with a core hole in r²SCAN, then LAK, then HSE06, in VASP, 2 runs (173 atoms): 4,088 to 4,693 s each on 16 vCPUs (AMD EPYC, Intel Xeon).", "LAK ground state, with core levels and field gradients, in VASP (173 atoms): 888 s on 16 vCPUs (AMD EPYC).", "HSE06 ground state, with core levels and field gradients, in VASP (173 atoms): 3,649 s on 16 vCPUs (AMD EPYC)."]}